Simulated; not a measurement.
{"formula": "CoIrS4", "space_group": "P2_1/c", "property": "relaxed structure and formation energy", "method": {"name": "r²SCAN", "program": "dft", "known_error": "On magnetic metals in our tests, it missed measured formation enthalpies by 0.08 eV per atom and volumes by 2% on average. Its competing phases and elements may have used any of our builds. Put on one zero, their energies agreed within 0.13 meV per atom in nine of ten, but about one magnetic run in fifty ended in another state."}, "notes": ["A learned potential took the relaxation's first steps, and DFT finished it. No distortion of lower symmetry was looked for, except any that an order of spins or orbitals brings, so the crystal may be unstable against one.", "The values with spin–orbit coupling rest on a further run, with no atom moved and the spins started along c. All the others leave it out.", "The hull is built from a list of measured and predicted phases of these elements, in the same method. Most of those were relaxed by a learned potential and then loosely by DFT, which in a few left the potential's cell as it was.", "In our tests the cohesive energies of 22 transition metals missed by 0.4 eV per atom on average, and a compound carries its elements' errors in proportion.", "The states at the Fermi level are averaged over about 0.1 eV.", "A label such as S1 counts that element's sites, in the structure's order.", "The formation energy is relative to ferromagnetic fcc Co (lower in r²SCAN than its usual form), fcc Ir and orthorhombic S₈.", "Our list of phases has no other structure of this formula, so none was compared.", "Without a U, r²SCAN can turn an insulating sulfide or selenide with moments into a metal, as r²SCAN did GaV₄S₈ in our tests, though most such metals had no gap in HSE06 either.", "r²SCAN can give a metal moments that are too large, or that the real one lacks, and can choose the wrong order."], "values": {"formation_energy_eV_per_atom": -0.47, "energy_above_hull_meV_per_atom": 20, "cohesive_energy_eV_per_atom": 4.41, "band_gap_eV": 0.0, "states_at_fermi_level_per_eV_per_atom": 0.1, "unenhanced_sommerfeld_coefficient_mJ_per_K2_per_mol_of_atoms": 0.24, "density_g_per_cm3": 7.02, "volume_Å3_per_atom": 14.96, "magnetic_order": "ferromagnetic", "kind_of_order_is_decided_in_this_method": true, "net_moment_μB_per_formula_unit": 1.92, "formation_energy_with_spin_orbit_eV_per_atom": -0.466, "band_gap_with_spin_orbit_eV": 0.0, "states_at_fermi_level_with_spin_orbit_per_eV_per_atom": 0.11, "dimensions_of_bonding": 3, "is_polar": false, "nearest_neighbours_Å": {"S–S": 2.14, "Co–S": 2.35, "Ir–S": 2.36}, "neighbours": {"Co": "6 S (2 at 2.35 and 4 at 2.36 Å) [CoS₆ octahedron, angles 85 to 95°]", "Ir": "6 S (2 at 2.36, 2 at 2.37 and 2 at 2.39 Å) [IrS₆ octahedron, angles 85 to 95°]", "S1": "1 S at 2.14 Å, 2 Co at 2.36 Å and 1 Ir at 2.39 Å", "S2": "1 S at 2.23 Å, 1 Co at 2.35 Å and 2 Ir at 2.36 and 2.37 Å"}, "shortest_distances_of_other_pairs_Å": {"Co–Co": 3.98, "Ir–Ir": 3.98, "Co–Ir": 3.99}, "lowest_mixture_of_other_formulas": [{"formula": "CoS2", "space_group": "Pa-3", "share_of_atoms": 0.5, "formation_energy_eV_per_atom": -0.46, "structure_is_from": "the Materials Project"}, {"formula": "IrS2", "space_group": "Pnma", "share_of_atoms": 0.5, "formation_energy_eV_per_atom": -0.52, "structure_is_from": "the Materials Project"}], "energy_above_that_mixture_meV_per_atom": 20}, "structure": {"cell": {"a": 5.655, "b": 5.635, "c": 5.634, "beta": 89.89}, "sites": [["Co", "2a", 0, 0, 0], ["Ir", "2d", 0.5, 0, 0.5], ["S", "4e", 0.1072, 0.11, 0.389], ["S", "4e", 0.3836, 0.613, 0.3871]], "relaxed_in": "r²SCAN", "before_relaxation": {"source": "a calculated one from the Alexandria database", "space_group": "P2_1/c", "cell": {"a": 5.649, "b": 5.636, "c": 5.633, "beta": 90.1}, "sites": [["Co", "2a", 0, 0, 0], ["Ir", "2d", 0.5, 0, 0.5], ["S", "4e", 0.1076, 0.1151, 0.3857], ["S", "4e", 0.3781, 0.614, 0.3852]]}}, "notes_on_the_results": {"notes": ["Through its 6 S, Co shares corners with 4 Co (Co–S–Co 115°) and 8 Ir. Through its 6 S, Ir shares corners with 8 Co and 4 Ir (Ir–S–Ir 115°).", "The relaxed crystal is itself among the listed phases, one built by analogy with a form of CoRhS₄.", "Its electrons could fill whole bands, but these overlap the next by at least 0.77 eV."]}, "run_times": {"relaxation_and_ground_state": ["The learned potential PET-OMat, first guess at the structure, which DFT may not use (12 atoms): 9 s on 4 vCPUs (AMD EPYC).", "r²SCAN single point, 2 runs (12 atoms): 14 s (48 k-points, spin-polarised) and 16 s (250 k-points, light settings) on 4 vCPUs (AMD EPYC).", "r²SCAN single point, 23 runs (spin-polarised): from 9 s (12 atoms, 250 k-points, light settings) to 2.0 min (48 atoms, 140 k-points) on 16 vCPUs (AMD EPYC), summing to 10 min.", "r²SCAN relaxation (12 atoms, 250 k-points, spin-polarised, 6 steps): 19 s on 16 vCPUs (AMD EPYC).", "r²SCAN single point with band energies (12 atoms, 560 k-points, bands at 356 k-points, spin-polarised): 39 s on 16 vCPUs (AMD EPYC).", "r²SCAN single point with density of states (12 atoms, 5×5×5 k-mesh, 10×10×10 k-mesh for the density of states, spin-polarised): 21 s on 16 vCPUs (AMD EPYC).", "r²SCAN+SOC single point with density of states (12 atoms, 5×5×5 k-mesh, 10×10×10 k-mesh for the density of states): 62 s on 16 vCPUs (AMD EPYC).", "Together these used 3.4 vCPU-hours."]}}